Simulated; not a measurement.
{"formula": "NiIrGe", "space_group": "Pnma", "property": "relaxed structure and formation energy", "method": {"name": "r²SCAN", "program": "our DFT code", "known_error": "On magnetic metals in our tests, it missed measured formation enthalpies by 0.08 eV per atom and volumes by 2% on average. Its competing phases and elements may have used any of our builds. Put on one zero, their energies agreed within 0.13 meV per atom in nine of ten, but about one magnetic run in fifty ended in another state."}, "notes": ["A learned potential took the relaxation's first steps, and DFT finished it. No distortion of lower symmetry was looked for, except any that an order of spins or orbitals brings, so the crystal may be unstable against one.", "The values with spin–orbit coupling rest on a further run, with no atom moved and the spins started along c. All the others leave it out. In our tests on six compounds, our DFT code and VASP differed by 0.01 eV per atom on average in the coupling's effect on the formation energy.", "The hull is built from a list of measured and predicted phases of these elements, in the same method. Most of those were relaxed by a learned potential and then loosely by DFT, which in a few left the potential's cell as it was.", "In our tests the cohesive energies of 22 transition metals missed by 0.4 eV per atom on average, and a compound carries its elements' errors in proportion.", "The states at the Fermi level are averaged over about 0.1 eV.", "The formation energy is relative to ferromagnetic fcc Ni, fcc Ir and diamond Ge.", "Our list of phases has no other structure of this formula, so none was compared."], "caution": "Some of these results are doubtful; see the notes after them.", "values": {"formation_energy_eV_per_atom": -0.186, "energy_above_hull_meV_per_atom": 71, "cohesive_energy_eV_per_atom": 5.4, "band_gap_eV": 0.0, "states_at_fermi_level_per_eV_per_atom": 0.61, "unenhanced_sommerfeld_coefficient_mJ_per_K2_per_mol_of_atoms": 1.44, "density_g_per_cm3": 13.74, "volume_Å3_per_atom": 13.03, "magnetic_order": "ferromagnetic", "kind_of_order_is_decided_in_this_method": false, "net_moment_μB_per_formula_unit": 0.35, "formation_energy_with_spin_orbit_eV_per_atom": -0.174, "band_gap_with_spin_orbit_eV": 0.0, "states_at_fermi_level_with_spin_orbit_per_eV_per_atom": 0.69, "dimensions_of_bonding": 3, "is_polar": false, "nearest_neighbours_Å": {"Ni–Ge": 2.44, "Ir–Ge": 2.46}, "neighbours": {"Ni": "5 Ge (2 at 2.44, 1 at 2.63 and 2 at 2.74 Å), 2 Ni at 2.65 Å and 6 Ir at 2.71 to 2.84 Å", "Ir": "5 Ge at 2.46 to 2.69 Å, 6 Ni at 2.71 to 2.84 Å and 2 Ir at 2.90 Å", "Ge": "5 Ni (2 at 2.44, 1 at 2.63 and 2 at 2.74 Å) and 5 Ir at 2.46 to 2.69 Å"}, "shortest_distances_of_other_pairs_Å": {"Ge–Ge": 3.3}, "lowest_mixture_of_other_formulas": [{"formula": "IrGe", "space_group": "Pnma", "share_of_atoms": 0.444, "formation_energy_eV_per_atom": -0.335, "structure_is_from": "the Materials Project"}, {"formula": "Ni3Ge", "space_group": "Pm-3m", "share_of_atoms": 0.444, "formation_energy_eV_per_atom": -0.244, "structure_is_from": "the Materials Project"}, {"formula": "Ir", "share_of_atoms": 0.111}], "energy_above_that_mixture_meV_per_atom": 71}, "structure": {"cell": {"a": 5.2, "b": 3.937, "c": 7.637}, "sites": [["Ni", "4c", 0.038, 0.25, 0.216], ["Ir", "4c", 0.1834, 0.25, 0.5628], ["Ge", "4c", 0.195, 0.25, 0.888]], "relaxed_in": "r²SCAN", "before_relaxation": {"source": "a calculated one from the Alexandria database", "space_group": "Pnma", "cell": {"a": 5.26, "b": 3.985, "c": 7.688}, "sites": [["Ni", "4c", 0.0386, 0.25, 0.2156], ["Ir", "4c", 0.1809, 0.25, 0.5631], ["Ge", "4c", 0.1934, 0.25, 0.8891]]}}, "notes_on_the_results": {"notes": ["The magnetic order is undecided, since the lowest states are too close to rank with confidence. DFT often gives a metal weak moments that the real one lacks, so this one's may not be real."]}, "run_times": {"relaxation_and_ground_state": ["The learned potential PET-OMat, first guess at the structure, which DFT may not use (12 atoms): 11 s on 4 vCPUs (Intel Xeon).", "Our DFT code, r²SCAN single point, 8 runs (12 atoms): from 11 s (210 k-points, light settings) to 1.8 min (210 k-points, spin-polarised, light settings) on 4 vCPUs, summing to 5.3 min.", "Our DFT code, r²SCAN single point, 11 runs: from 9 s (12 atoms, 210 k-points, spin-polarised, light settings) to 80 s (24 atoms, 336 k-points, spin-polarised) on 16 vCPUs, summing to 5.4 min.", "Our DFT code, r²SCAN relaxation (12 atoms, 240 k-points, spin-polarised, 6 steps): 22 s on 16 vCPUs (AMD EPYC).", "Our DFT code, r²SCAN single point (24 atoms, 128 k-points, spin-polarised, light settings): 4.2 min on 16 vCPUs (AMD EPYC).", "Our DFT code, r²SCAN single point with band energies (12 atoms, 672 k-points, bands at 250 k-points, spin-polarised): 37 s on 16 vCPUs (AMD EPYC).", "Our DFT code, r²SCAN single point with density of states (12 atoms, 120 k-points, 960-point k-mesh for the density of states, spin-polarised): 22 s on 16 vCPUs (AMD EPYC).", "Our DFT code, r²SCAN+SOC single point with density of states (12 atoms, 120 k-points, 960-point k-mesh for the density of states): 68 s on 16 vCPUs (AMD EPYC).", "Together these used 3.6 vCPU-hours."]}}